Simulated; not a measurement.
{"material": "amorphous Zr₆₆Sc₂₂Al₆Nb₆ oxide", "nominal_atomic_percent": {"Al": 2.08, "Nb": 2.08, "O": 65.4, "Sc": 7.61, "Zr": 22.84}, "how_its_cells_were_made": "The learned potential PET-MAD-S 1.6 cooled 6 melts of about 101 atoms (starting temperature 3400 to 3700 K) at 77 to 230 K/ps, with its pressure corrected to DFT's, to 45% of their starting temperature, and then to 300 K in a few ps. VASP, in r²SCAN+rVV10 without spin, then relaxed each glass's atoms and volume at 0 K. Springs kept the hot anions from pairing. So fast a quench leaves more disorder than a real glass has, and the composition may really crystallise or unmix.", "cell": "Number 3 of 6. One cell's values scatter about the glass's.", "atoms_in_the_cell": {"Al": 2, "Nb": 2, "O": 66, "Sc": 8, "Zr": 23}, "structure": {"method": "A learned potential's quench, last relaxed in r²SCAN+rVV10 by our DFT code.", "cubic_cell_side_angstrom": 10.559, "positions_angstrom": {"Al": [[9.51, 9.1, 5.45], [5.74, 0.88, 6.18]], "Nb": [[9.54, 0.68, 0.42], [2.29, 4.25, 4.45]], "O": [[3.66, 7.76, 3.56], [0.55, 1.89, 7.68], [10.25, 1.78, 2.42], [5.89, 0.33, 4.5], [9.56, 4.38, 10.51], [7.32, 0.84, 7.08], [2.5, 0.3, 4.25], [7.72, 5.55, 8.6], [1.89, 5.28, 2.67], [8.73, 5.68, 6.3], [4.83, 10.06, 2.31], [1.88, 10.56, 1.63], [0.8, 7.42, 9.6], [5.5, 7.57, 0.98], [4.19, 5.28, 10.41], [0.3, 4.42, 4.92], [10.01, 4.38, 2.46], [7.35, 9.68, 1.18], [5.42, 1.48, 0.38], [8.31, 6.27, 3.06], [2.88, 2.27, 0.93], [4.05, 4.72, 4.89], [7.64, 3.18, 3.09], [0.69, 9.7, 5.26], [5.7, 9.58, 6.67], [4.76, 2.47, 2.75], [0.41, 2.0, 10.51], [8.99, 10.16, 4.1], [8.41, 2.95, 5.69], [5.61, 7.15, 5.53], [2.81, 4.96, 7.67], [0.89, 7.72, 6.87], [2.04, 6.15, 5.27], [8.99, 8.15, 8.84], [6.19, 8.0, 8.87], [0.08, 5.33, 8.28], [1.02, 8.29, 2.94], [8.02, 8.4, 6.13], [5.96, 10.47, 9.06], [6.49, 3.83, 0.01], [5.54, 2.69, 5.79], [0.04, 1.56, 5.07], [2.05, 10.2, 7.89], [3.44, 8.6, 6.05], [4.0, 0.87, 6.8], [9.9, 9.89, 1.66], [2.01, 2.81, 3.24], [5.9, 2.84, 8.23], [6.83, 8.41, 3.55], [1.57, 4.44, 10.37], [0.56, 10.1, 10.01], [3.66, 7.39, 8.37], [8.24, 2.01, 0.69], [7.62, 6.18, 0.39], [2.49, 2.88, 5.88], [3.57, 9.92, 9.99], [2.61, 7.26, 0.71], [9.59, 10.03, 7.05], [6.75, 4.96, 5.18], [10.04, 7.37, 4.76], [3.09, 2.34, 8.85], [8.59, 0.29, 9.38], [8.66, 2.94, 8.29], [5.17, 4.92, 2.34], [9.93, 7.19, 1.14], [5.37, 5.18, 7.61]], "Sc": [[1.07, 8.6, 0.89], [8.06, 4.18, 1.24], [7.49, 7.7, 1.7], [5.43, 9.73, 0.4], [5.09, 8.88, 4.7], [7.18, 10.36, 3.11], [4.03, 6.38, 6.53], [0.06, 3.44, 9.02]], "Zr": [[6.89, 1.75, 9.54], [9.25, 1.54, 6.87], [1.95, 8.13, 4.82], [0.42, 0.07, 3.34], [4.13, 9.42, 7.98], [5.99, 6.15, 9.54], [0.11, 5.92, 6.37], [10.38, 6.42, 2.9], [4.05, 3.27, 7.39], [1.92, 0.94, 6.23], [2.42, 6.05, 9.42], [7.47, 9.37, 7.93], [0.3, 8.97, 8.31], [1.07, 3.45, 1.47], [4.73, 3.38, 0.86], [5.83, 3.65, 4.03], [2.26, 0.88, 9.95], [3.5, 0.89, 2.6], [4.0, 6.62, 1.96], [7.53, 6.81, 4.95], [9.52, 3.03, 3.99], [7.27, 4.23, 7.11], [9.38, 6.32, 9.74]]}}, "density": {"method": "The volume that VASP's r²SCAN+rVV10 gave after the learned potential's quench.", "known_error": "It was 4% from the measured density (root mean square) in 45 oxide glasses and dense films.", "g_per_cm3": 5.29}, "thermal_conductivity": {"method": "Calculated by the harmonic theory of Allen and Feldman, in r²SCAN+rVV10 without spin, by our plane-wave PAW DFT code. That relaxed the cell's atoms again at its volume, to 0.003 eV/Å, and found its force constants by perturbation theory, at 500 eV and Γ. They were interpolated to 4×4×4 wavevectors, with the long-ranged forces of the Born charges. A mode's diffusivity sums its couplings to the others by the heat flux, and we gave that sum's delta function a Gaussian's standard deviation of 1.2 meV, which is four spacings of the lower half of the modes. The modes have Bose–Einstein statistics, and the structure is frozen at every temperature. Anharmonicity, the long free paths of sound waves, any electrons' heat and a film's interfaces are left out.", "known_error": "It usually reads low, and it failed its check on films. For about 55 bulk oxide glasses at room temperature, it gave a median 0.8 of the measured value, and 0.65 to 1.1 for eight in ten. About a quarter of those were measured as diffusivities, which we multiplied by our own heat capacities. For 19 oxide and nitride films the median was 0.8 too, but that range was 0.5 to 1.6, and it predicted the changes between one laboratory's films no better than assuming none. In–Zn and In–Ga–Zn oxides read 0.45 to 0.75, and no oxide of Hf or Zr could be checked. Other temperatures are nearly unchecked, and the cold values can be much lower still, as Si₃N₄'s was at 100 K.", "cautions": ["Some of these results are doubtful; see the notes after them."], "at_300_k_w_per_m_k": 1.2, "along_x_y_and_z_at_300_k_w_per_m_k": [1.2, 1.17, 1.24], "by_temperature_w_per_m_k": {"100 K": 0.549, "150 K": 0.804, "200 K": 0.985, "250 K": 1.11, "300 K": 1.2, "400 K": 1.31, "500 K": 1.37, "600 K": 1.4}, "notes_on_the_results": {"cautions": ["In this cell, the Bragg reflections are near or over our limit for a glass, so there may be some crystalline order."]}}, "dielectric_response": {"method": "Perturbation theory in r²SCAN+rVV10 by our DFT code, on a shifted 2×2×2 mesh, with the ions' part from the harmonic modes at Γ. One soft mode can dominate that part in a cell.", "known_error": "These weren't themselves checked against measurements. In 356 oxide cells both constants were a median 2% above those of a method in VASP, whose static constant erred by about 25% against measured oxides. That one was 1.6 to 1.8 times too high for five of nine films with much La or Zr, and only 0.4 to 0.6 of the four highest measured constants, those of Nb₂O₅, SrTa₂O₆, LaLuO₃ and a bismuth borate.", "electronic_dielectric_constant": 4.84, "static_dielectric_constant": 25.9, "mean_born_charges_e": {"Al": 3.12, "Nb": 5.92, "O": -2.58, "Sc": 3.9, "Zr": 5.25}}, "notes_on_the_results": {"remarks": ["1 of the 6 melts showed Bragg peaks at first, and ended amorphous only when cooled again, faster."]}, "run_times": ["r²SCAN+rVV10 relaxation, perturbation theory with a field and Allen–Feldman sums in our DFT code (101 atoms): 498 s on 16 vCPUs (AMD EPYC)."]}